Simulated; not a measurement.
{"formula": "K2MoBr4F2", "space_group": "Fmmm", "property": "band gap", "method": {"name": "HSE06, without phonons or spin–orbit coupling", "program": "dft", "known_error": "In our one test on a magnet of a 4d or 5d metal HSE06's gap was about 2 eV wider than the measured one, and in 44 magnetic insulators of 3d metals it missed by 0.7 eV on average."}, "notes": ["Whether the gap is direct is judged in the zone of the magnetic cell, which is twice as large as the crystal's primitive cell and folds its bands.", "An atomic sphere holds only a third to three quarters of a 4d or 5d ion's spin.", "The remaining notes are on the crystal's structure and ground state.", "r²SCAN+U+rVV10 can choose the wrong magnetic order, or give one to a crystal that really has none."], "caution": "The crystal's structure or ground state is in some doubt; see the notes after the results.", "values": {"band_gap_eV": 1.89, "gap_type": "direct", "least_direct_gap_eV": 1.89, "sizes_of_the_largest_moments_within_atomic_spheres_μB": {"Mo": 1.01}}, "structure": {"cell": {"a": 8.658, "b": 10.259, "c": 10.691}, "sites": [["K", "8f", 0.25, 0.25, 0.25], ["Mo", "4a", 0, 0, 0], ["Br", "8h", 0, 0.2499, 0], ["Br", "8i", 0, 0, 0.243], ["F", "8g", 0.2207, 0, 0]], "relaxed_in": "r²SCAN+U+rVV10 (U = 2.7 eV on Mo)", "starting_structure": "a calculated one, made by putting other elements into a structure from the Materials Project or the Crystallography Open Database and relaxing it with the learned potential PET-OMat"}, "ground_state": {"method": "r²SCAN+U+rVV10", "program": "dft", "energy_above_hull_meV_per_atom": 27, "band_gap_eV": 1.61, "magnetic_order": "antiferromagnetic"}, "notes_on_the_results": {"notes": ["The remaining notes are on the crystal's structure and ground state.", "The gap in r²SCAN+U+rVV10 may be too narrow, but a U on Mo or W can also open a gap in a crystal that is really a metal."]}, "run_times": {"this_property": ["HSE06 single point with band energies, 2 runs (18 atoms, 16 k-points, bands at 3 k-points, spin-polarised): 27 to 43 s each on 16 vCPUs (Intel Xeon).", "PBEsol+U single point, 2 runs (18 atoms, 8 k-points, spin-polarised): 29 to 35 s each on 4 vCPUs (Intel Xeon).", "PBEsol+U search for the lowest filling of the orbitals (18 atoms, 8 k-points, spin-polarised, light settings): 8.6 min on 4 vCPUs (Intel Xeon).", "Together these used 57 vCPU-minutes."]}}